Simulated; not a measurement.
{"formula": "AgBi2Se3Cl", "space_group": "P2_1/m", "property": "point defect", "of": {"defect": "Pb on Bi's site", "site": ["Bi", "2e", 0.1912, 0.25, 0.9329]}, "method": {"name": "HSE06 supercell at one k-point, with the atoms held where r²SCAN+rVV10 left them after a search in PBEsol, and corrected for its size", "program": "VASP 6.6.1, with our DFT code for the band gap and the permittivities, and pydefect 0.10.1 for the correction"}, "notes": ["Spin–orbit coupling is left out, and could move a level in the 6p shell of Pb by half an eV or more, though hardly one in its 6s shell.", "Only the nearest neighbours are listed, so longer bonds may be left out.", "A shallow level's depth isn't the hybrid's own, since the model takes its mass and permittivity from the study in r²SCAN.", "The remaining notes are on the crystal's structure and ground state.", "r²SCAN+rVV10 puts Cu's and Ag's filled d levels too high, so such a compound's gap is typically 0.6 to 1.1 eV too narrow, and can close.", "With spin–orbit coupling a gap in r²SCAN+rVV10 is usually too narrow, so it needn't be nearer the real one than the gap without."], "caution": "Some of these results are doubtful; see the notes after them.", "values": {"host_band_gap_eV": 1.1, "stable_charges": [0, -1], "transition_levels": [{"charges": "0/-1", "above_valence_band_eV": 0.0, "below_conduction_band_eV": 1.1, "kind": "shallow acceptor"}]}, "structure": {"cell": {"a": 8.025, "b": 4.105, "c": 11.145, "beta": 104.13}, "sites": [["Ag", "2e", 0.0488, 0.25, 0.4136], ["Bi", "2e", 0.1912, 0.25, 0.9329], ["Bi", "2e", 0.5334, 0.25, 0.3425], ["Se", "2e", 0.0458, 0.25, 0.151], ["Se", "2e", 0.2024, 0.25, 0.6649], ["Se", "2e", 0.69, 0.25, 0.5884], ["Cl", "2e", 0.5948, 0.25, 0.9021]], "relaxed_in": "r²SCAN+rVV10", "starting_structure": "a measured one from the Crystallography Open Database"}, "ground_state": {"method": "r²SCAN+rVV10", "program": "our DFT code", "energy_above_hull_meV_per_atom": 0, "magnetic_order": "none"}, "notes_on_the_results": {"notes": ["Charges from +1 to −1 were calculated, in a supercell of 56 atoms whose images lie 11.5 Å apart. There, at one mean-value k-point, away from Γ, VASP relaxed nine defect structures with PBEsol, and then, with r²SCAN+rVV10, the best at each charge that the defect held. A relaxation stops, often at its first step in the second functional, once it is predicted to gain under 4 meV more in the first or 8 meV in the second, and that gain is counted. One that runs out of steps may have up to 50 meV left. The size correction (after Kumagai and Oba) uses a static permittivity of 21 to 115 by axis. Of two sites it is on the one that is lowest at a charge of −1, by 0.12 eV in PBEsol. Its other charges were started only there, and on another site its levels may differ.", "VASP then ran HSE06 on two of the defect's structures and on the perfect cell, with the atoms held. Those are the states that were stable in r²SCAN or might become so, and the hybrid hasn't tested any other charge. The valence-band top is the perfect cell's highest level, moved by r²SCAN's step from its k-point to the true top, and the gap of 1.1 eV is HSE06's by our DFT code. These values leave out spin–orbit coupling, which narrows the ground state's gap by 0.23 eV.", "As the Fermi level rises through the gap, the defect's charge goes from 0 to −1. (0/−1) is shallow: no deeper state of its hole was found, and a hydrogen-like model with a calculated band mass of 0.56 free-electron masses binds it by under 0.01 eV. No positive state was found to be stable in the gap.", "Counting from the valence-band top, the study from r²SCAN+rVV10's energies, in the same gap, has (0/−1) shallow, under 0.01 eV from the valence-band top by a hydrogen-like model.", "At a charge of −1, it has 4 Se at 2.96 to 3.09 Å and 3 Cl at 3.01 to 3.23 Å, where Bi had 4 Se at 2.80 to 3.01 Å and 3 Cl at 3.00 to 3.34 Å.", "In HSE06 some of the charge is in a band at a charge of 0, so that state is left out.", "These further numbers aren't settled. A state at a charge of 0 isn't counted, since some of the charge is in a band. If it is counted, then by HSE06's own states, at 0 and −1, (0/−1) lies 0.01 eV inside the valence band. The energy of so spread a hole depends on the cell. At its one k-point, the perfect crystal's highest filled level lies 0.18 eV below the valence-band top, and the hole gains up to 0.09 eV by exchange with itself."], "on_the_method": {"known_error": "Only two deep acceptors' levels were checked, which were 0.06 and 0.13 eV deeper than measured."}}, "run_times": {"this_property": ["Our DFT code, r²SCAN single point (14 atoms, 30 k-points): 15 s on 4 vCPUs (AMD EPYC).", "Our DFT code, r²SCAN single point (14 atoms, 120 k-points): 10 s on 16 vCPUs (AMD EPYC).", "Our DFT code, r²SCAN single point with band energies, 2 runs (14 atoms, 70 k-points): 16 s (bands at 79 k-points) and 20 s (bands at 134 k-points) on 16 vCPUs (AMD EPYC).", "Our DFT code, r²SCAN single point with band energies, 3 runs (14 atoms, 70 k-points): from 20 s (bands at 5 k-points) to 22 s (bands at 10 k-points) on 4 vCPUs (AMD EPYC), summing to 63 s.", "Our DFT code, HSE06 single point with band energies (14 atoms, 48 k-points, bands at 6 k-points): 5.1 min on 16 vCPUs (AMD EPYC).", "Our DFT code, HSE06 single point (14 atoms, 48 k-points): 3.6 min on 16 vCPUs (AMD EPYC).", "Our DFT code, r²SCAN single point with band energies (14 atoms, 70 k-points, bands at 4 k-points): 19 s on 4 vCPUs (AMD EPYC).", "Our DFT code, r²SCAN DFPT Γ-point phonons, permittivity and Born charges with their ground state (14 atoms, 70 k-points, 270-point k-mesh for the density and further k-points of its own for the field's response): 5.3 min on 16 vCPUs (AMD EPYC).", "Our DFT code, r²SCAN DFPT Γ-point phonons with their ground state (14 atoms, 240 k-points): 2.6 min on 16 vCPUs (AMD EPYC).", "pydefect, finite-size charge corrections, 9 runs: 2 to 4 s each on 4 vCPUs, summing to 27 s.", "Its runs, timed or not, include those on the perfect crystal, and the semilocal search for the defect's structures."]}}